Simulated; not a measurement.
{"title": "A matched pair for the selective deposition of Mo: MoO₂Cl₂, with no inhibitor, on TiSi₂(001) and on HfO₂", "precursor": "MoO₂Cl₂ [dichlorodioxomolybdenum]", "co-reactant": "H₂ [hydrogen]", "series": ["Selective deposition: MoO₂Cl₂ [dichlorodioxomolybdenum], with no inhibitor, on two surfaces. The first is each member in turn, and the second is amorphous HfO₂ with 6.7 OH per nm²"], "method": "Plane-wave PAW DFT, on periodic slabs. Learned potentials quenched any glass and proposed the poses and paths, and r²SCAN+rVV10 refined the lowest, so it gives the structures, bond lengths and charges. The other functionals' energies are single points on those structures, with hybrids only where the slab has a gap. A lower pose or path may exist, and only a few sorts of first reaction were searched.", "known_errors": "Such calculations failed our test of whether they predict a measured selectivity. A kinetic rule, which we fixed beforehand, turned their energies into a call of growth on one surface, on the other, or with no selectivity. It was right for 22 of 50 published cases (44%), where always saying “no selectivity” is right for 25. Of the 25 selective cases it got 6 and had 3 backwards, and it called 9 of the other 25 selective. Where all the functionals agreed it was right for 19 of 38. On 24 further cases it got 11, as does that same guess. This tests the slabs, the energies and that rule together, and says nothing of any one energy's accuracy. The simpler comparisons of rates that are given here weren't tested themselves, and neither they nor the methods' agreement should be read as a forecast of whether or where a film grows. Each surface is one small, ideal patch, which is taken to stay as it is. A rate is that of the most reactive site that was found, however scarce, so a face with few such sites can seem as reactive as one with many. Steps, grain boundaries, dirt, later reactions, the precursor's decomposition in the gas and the growth of nuclei are left out, so a ratio of first steps' rates isn't a film's selectivity. This method's transition states missed our check against measurements: r²SCAN+rVV10 put 18 of 19, mostly of small molecules on silicon and metals, lower against the gas than experiments do, and was off by 0.38 eV on average (76% of their mean size, or 3.7 decades in a rate at 250 °C), and rev-vdW-DF2 by 0.30 eV (59%). A second check judged r²SCAN+rVV10's mean errors by pass marks that we fixed beforehand. Its measurements are mostly of small molecules, and its desorptions mostly of weakly bound ones, near 200 K. The 55 free-energy barriers to desorption from metals were 22% off, mostly too high, which passes, but is no better than guessing one value for all (rev-vdW-DF2 was 30% off, mostly too low, and misses). Without Au and Ag r²SCAN+rVV10's error is 32%, which would miss. The 31 on bare oxides and graphite were 18% off, which passes (rev-vdW-DF2 was 29% off, and misses). The 20 prefactors of desorption were 1.5 decades off, mostly too high, which only just passes, but is no better than guessing one value for all. The 16 free-energy barriers to a first reaction on metals were 26% off, mostly too low, which misses (rev-vdW-DF2 was 26% off, mostly too low, and misses). The 14 free-energy barriers to a layer's decomposition on metals were 51% off, mostly too high, which misses, and is no better than guessing one value for all (rev-vdW-DF2 was 50% off, and misses). The worst was four times too high, in a perfect layer that left its fragments no free site, and 3 more layers gave no value. The 10 chances that a precursor reacts at a collision were 4.2 decades off, too high in 8, which misses, and is no better than guessing one value for all (rev-vdW-DF2 was 4.0 decades off, too high in 8, and misses). About half of those references are our estimates from the dose that saturates a face, whereas the calculation is for its best site. The 12 chances that H₂ or CH₄ reacts at a collision with a metal were 1.6 decades off, too high in 12, which passes (rev-vdW-DF2 was 1.0 decades off, too high in 10, and passes). The 43 full layers' densities were 27% off, which misses. On metals the outcome was right for 42 of 43 molecules that react on heating, and 18 of 27 that leave whole, which misses. Another 5 of its slowest cases hadn't ended. No rate was checked for a precursor of Mo, Ru or Hf, on a native oxide, or for any precursor on a layer. The TiSi₂(001) slab isn't in its lowest form. The values here count from the slab as it was prepared, unless they say otherwise. We didn't test whether a state has taken a lower form.", "definitions": "Energies are electronic ones, in eV, with no zero-point term. A binding energy, a top and a reaction energy count from the surface and the molecule apart, and are negative where they lie lower. A reaction's top is its highest saddle, or what stands in for one, and its products may lie higher still. Its barrier is that top above the whole molecule's bound state, as it's given. No barrier was searched between that state and the gas or a path's start, so the desorption barrier is taken as the binding's size. A reaction's values are those of the site where its path was followed, and its product may lie lower at another. A table of the fastest reaction's rates takes each method's own fastest at each temperature. A star marks what is bound to the surface, and ·H a molecule or ligand that has taken up a hydrogen.", "rates": {"about": "Rates are by transition-state theory, from each named method's energies on r²SCAN+rVV10's structures, with a value for each temperature. The spread is the range of the methods' logarithms. rev-vdW-DF2 and optB88-vdW are close kin, so their agreement shows little. Gases are ideal, with their translation, rigid rotation, symmetry number and spin. Calculated vibrations are r²SCAN+rVV10's harmonic ones, of the whole molecule and of the surface's light atoms that it engages. A small imaginary one counts as real, and any under 50 cm⁻¹ is raised to that. Estimated vibrations come from a rule of ours, which turns a gas's rigid motions into soft vibrations and is fitted to calculated ones, so their prefactors are only typical ones. On 919 calculated states, most of them outside that fit, it misses the free energy's thermal part by 12% on average (about 13-fold in a rate at 280 °C), and by far more with bulky ligands, so it's shifted to match a like calculated state where there is one. Where H₂ meets a precursor's fragment, the estimate for a top or an added product is instead the median of the like calculated ones, which misses those by 7% on average. Every site is taken to cover 0.2 nm², to match the calculated one, to ignore its neighbours and to trap each molecule that strikes it while it's empty. Desorption follows from that by detailed balance. “At once” marks a constant over kT/h, about 10¹³ s⁻¹, where this theory fails and no spread is given. A reaction's rate is how fast an unreacted site is converted for good, if that were its only reaction. A product can fall back until its by-product leaves, or until a further step uses it up, which is assumed to take a second. Only the time that a site spends unreacted is counted, so a rate can exceed that step's. An H atom that splits off an arriving molecule on a metal is assumed not to return. The rate includes the wait for a molecule, so it can't exceed the collisions, and methods that all reach that limit may still differ on the barrier. Tunnelling, other conformers and a weakly bound molecule's free gliding are left out, so the spread isn't the whole error. These are single steps on an ideal face, and not rates of growth.", "celsius": [250, 400, 550], "pressures_Pa": {"precursor": 10, "co-reactant": 100}}, "surfaces": {"TiSi₂(001)": {"is": "bare C54-TiSi₂(001)", "note": "This four-layer slab takes a slight (2×1) distortion, which is calculated and not a measured one.", "work_function_eV": {"r²SCAN+rVV10": 3.84}}, "HfO₂": {"is": "amorphous HfO₂ with 6.7 OH per nm²", "note": "This is one patch of 1.2 nm² of one glass, whose sites differ from each other and from other patches'.", "slab's_band_edges_from_the_vacuum_eV": {"r²SCAN+rVV10": {"highest_filled": -5.69, "lowest_empty": -1.4}, "HSE06-D3(BJ)": {"highest_filled": -6.39, "lowest_empty": -1.07}}}}, "precursor_on_the_clean_surfaces": {"TiSi₂(001)": {"cell": "1.57 nm², 96 atoms before the gas, 3×3 k-points and 540 eV", "whole_molecule": {"held_by": "2 bonds between its O and the face's Ti, 2 bonds between its Mo and the face's Si and 2 bonds between its Cl and the face's Ti", "shortest_distances_Å": {"its O to the face's Ti": 1.84, "its Mo to the face's Si": 2.46, "its Cl to the face's Ti": 2.68}, "its_most_stretched_bond": "Mo–O, by 16%", "bader_charge_of_the_bound_molecule_e": -2.19, "binding_energy_eV": {"r²SCAN+rVV10": -5.51, "rev-vdW-DF2": -5.18, "optB88-vdW": -5.22, "spread": "0.33 eV (6%)"}, "vibrations": "calculated", "desorption": {"log10_prefactor_per_second_at_400_C": 18.7, "log10_rate_constant_per_second": {"r²SCAN+rVV10": [-33.2, -21.6, -14.3], "rev-vdW-DF2": [-30.1, -19.2, -12.3], "optB88-vdW": [-30.4, -19.4, -12.5], "spread": [3.1, 2.4, 2.0]}}}, "fastest_reaction_by_r²SCAN+rVV10_at_400_C": {"equation": "MoO₂Cl₂ → MoOCl* + O* + Cl*, in which further bonds part too", "doubts": ["Some of these results are doubtful; see the notes after them."], "sort": "scission of its Mo–O bond", "lengths_at_its_top_Å": {"Mo–O, parting": 2.81}, "bader_charge_of_the_gas's_atoms_at_its_end_e": -3.37, "barrier_eV": {"r²SCAN+rVV10": 0.18, "rev-vdW-DF2": 0.3, "optB88-vdW": 0.27, "spread": "0.12 eV (67%)"}, "reaction_energy_eV": {"r²SCAN+rVV10": -6.13, "rev-vdW-DF2": -5.68, "optB88-vdW": -5.75, "spread": "0.45 eV (7%)"}, "vibrations": "calculated and estimated", "log10_prefactor_per_second_at_400_C": 12.7, "notes_on_the_results": {"doubts": ["Another proposed path, which might be lower, came to nothing in DFT.", "Bonds other than its own changed too, and the energies include that.", "Its reaction energy is that of a lower form of the product, to which no way was calculated."]}}, "log10_rate_of_the_fastest_reaction_per_site_per_second": {"r²SCAN+rVV10": [4.2, 4.1, 4.0], "rev-vdW-DF2": [4.2, 4.0, 3.7], "optB88-vdW": [4.2, 4.1, 3.8], "spread": [0.0, 0.1, 0.3]}, "other_reactions": [{"equation": "MoO₂Cl₂ → MoO₂Cl* + Cl*", "r²SCAN+rVV10": {"reaction_energy_eV": -5.48}, "notes_on_the_results": {"doubts": ["No barrier was found.", "At 400 °C its product mostly falls back."]}}]}, "HfO₂": {"cell": "1.19 nm², 105 atoms before the gas, 1×1 k-points and 540 eV", "doubts": ["Some of these results are doubtful; see the notes after them."], "whole_molecule": {"held_by": "2 bonds between its Mo and the face's O, 1 bond between its O and the face's Hf, 1 hydrogen bond between its Cl and the face's H and 1 hydrogen bond between its O and the face's H", "shortest_distances_Å": {"its Mo to the face's O": 2.07, "its O to the face's Hf": 2.21, "its Cl to the face's H": 2.14}, "its_most_stretched_bond": "Mo–Cl, by 9%", "bader_charge_of_the_bound_molecule_e": -0.22, "binding_energy_eV": {"r²SCAN+rVV10": -1.92, "rev-vdW-DF2": -1.5, "optB88-vdW": -1.7, "HSE06-D3(BJ)": -1.88, "ωB97M-V": -1.86, "spread": "0.42 eV (22%)"}, "vibrations": "calculated", "desorption": {"log10_prefactor_per_second_at_400_C": 18.1, "log10_rate_constant_per_second": {"r²SCAN+rVV10": [0.8, 4.7, 7.1], "rev-vdW-DF2": [4.8, 7.8, 9.7], "optB88-vdW": [3.0, 6.4, 8.5], "HSE06-D3(BJ)": [1.3, 5.0, 7.4], "ωB97M-V": [1.4, 5.1, 7.5], "spread": [4.0, 3.1, 2.6]}}}, "fastest_reaction_by_r²SCAN+rVV10_at_400_C": {"equation": "O–H* + MoO₂Cl₂ → O–MoO₂Cl* + HCl", "doubts": ["Some of these results are doubtful; see the notes after them."], "sort": "exchange of its Cl with the face's O–H", "lengths_at_its_top_Å": {"O–H, parting": 1.37, "H–Cl, forming": 1.44, "Mo–O, forming": 1.89}, "barrier_eV": {"r²SCAN+rVV10": 0.59, "rev-vdW-DF2": 0.48, "optB88-vdW": 0.54, "HSE06-D3(BJ)": 0.46, "ωB97M-V": 0.71, "spread": "0.25 eV (42%)"}, "reaction_energy_with_the_by_product_in_the_gas_eV": {"r²SCAN+rVV10": -1.02, "rev-vdW-DF2": -0.77, "optB88-vdW": -0.89, "HSE06-D3(BJ)": -1.1, "ωB97M-V": -1.01, "spread": "0.33 eV (32%)"}, "the_same_with_the_product_settled_to_a_lower_form_which_the_rates_do_not_use_eV": {"r²SCAN+rVV10": -1.22, "rev-vdW-DF2": -0.93, "optB88-vdW": -1.05, "HSE06-D3(BJ)": -1.31, "ωB97M-V": -1.21, "spread": "0.38 eV (31%)"}, "desorption_barrier_of_the_by_product_eV": {"r²SCAN+rVV10": 0.36, "rev-vdW-DF2": 0.33, "optB88-vdW": 0.36, "HSE06-D3(BJ)": 0.38, "ωB97M-V": 0.28, "spread": "0.10 eV (28%)"}, "vibrations": "calculated", "log10_prefactor_per_second_at_400_C": 12.4, "notes_on_the_results": {"doubts": ["An approximate top stands in for its transition state, so its rate is rough.", "Its top is a saddle that a separate search of ours found, and wasn't converged again here."]}}, "log10_rate_of_the_fastest_reaction_per_site_per_second": {"r²SCAN+rVV10": [4.2, 4.2, 4.1], "rev-vdW-DF2": [4.2, 4.2, 4.0], "optB88-vdW": [4.2, 4.2, 4.1], "HSE06-D3(BJ)": [4.2, 4.2, 4.1], "ωB97M-V": [4.2, 4.2, 4.1], "spread": [0.0, 0.0, 0.1]}, "other_reactions": [{"equation": "MoO₂Cl₂ → MoO₂Cl* + Cl*", "doubts": ["Some of these results are doubtful; see the notes after them."], "r²SCAN+rVV10": {"reaction_energy_eV": -1.87}, "notes_on_the_results": {"doubts": ["At 400 °C its product mostly falls back.", "One of its bonds parts where no saddle was located, so its saddle is that of another stage.", "Its saddle is very loose, or another motion's."]}}, {"equation": "O–H* + MoO₂Cl₂ → O–MoOCl₂(OH)*", "doubts": ["Some of these results are doubtful; see the notes after them."], "r²SCAN+rVV10": {"reaction_energy_eV": -1.96}, "notes_on_the_results": {"doubts": ["At 400 °C its product mostly falls back.", "Its reaction energy is that of a lower form of the product, to which no way was calculated."]}}], "notes_on_the_results": {"doubts": ["D3's coefficients for Mo switch near these structures, by a step of about 0.09 eV for each such atom, so HSE06-D3(BJ)'s values are less sure."]}}}, "co_reactant_on_the_clean_surface": {"TiSi₂(001)": {"cell": "1.57 nm², 96 atoms before the gas, 3×3 k-points and 510 eV", "whole_molecule": {"held_by": "no bond or hydrogen bond, going by distances", "shortest_distances_Å": {"its H to the face's Ti": 2.03}, "its_most_stretched_bond": "H–H, by 6%", "bader_charge_of_the_bound_molecule_e": -0.09, "binding_energy_eV": {"r²SCAN+rVV10": -0.43, "rev-vdW-DF2": -0.39, "optB88-vdW": -0.37, "spread": "0.06 eV (14%)"}, "vibrations": "calculated", "desorption": {"log10_prefactor_per_second_at_400_C": 14.6, "log10_rate_constant_per_second": {"r²SCAN+rVV10": [11.5, 12.2, 12.6], "rev-vdW-DF2": [11.9, 12.5, 12.9], "optB88-vdW": [12.1, 12.7, 13.0], "spread": [0.6, 0.5, 0.4]}}}, "fastest_reaction_by_r²SCAN+rVV10_at_400_C": {"equation": "H₂ → H* + H*", "doubts": ["Some of these results are doubtful; see the notes after them."], "sort": "scission of its H–H bond", "lengths_at_its_top_Å": {"H–H, parting": 1.29}, "bader_charge_of_the_gas's_atoms_at_its_end_e": -1.39, "barrier_eV": {"r²SCAN+rVV10": 0.38, "rev-vdW-DF2": 0.41, "optB88-vdW": 0.44, "spread": "0.06 eV (16%)"}, "top_eV": {"r²SCAN+rVV10": -0.05, "rev-vdW-DF2": 0.02, "optB88-vdW": 0.07, "spread": "0.12 eV"}, "reaction_energy_eV": {"r²SCAN+rVV10": -0.54, "rev-vdW-DF2": -0.45, "optB88-vdW": -0.41, "spread": "0.13 eV (24%)"}, "vibrations": "calculated", "log10_prefactor_per_second_at_400_C": 12.5, "notes_on_the_results": {"doubts": ["By r²SCAN+rVV10 at 400 °C its H could return within a second, so its rate holds only if that H is carried off."]}}, "log10_rate_of_the_fastest_reaction_per_site_per_second": {"r²SCAN+rVV10": [4.5, 4.3, 4.2], "rev-vdW-DF2": [3.8, 3.8, 3.8], "optB88-vdW": [3.3, 3.4, 3.5], "spread": [1.2, 0.9, 0.7]}}}, "co_reactant_on_what_the_precursor_leaves_at_250_C": {"HfO₂": {"the_fragment": "It's the product of O–H* + MoO₂Cl₂ → O–MoO₂Cl* + HCl. The fragment is taken as given. By r²SCAN+rVV10 at 250 °C and 10 Pa it forms at 10^4.2 s⁻¹ for each site. That first reaction has doubts of its own. An atom that is called the face's may be the fragment's.", "cell": "1.19 nm², 108 atoms before the gas, 1×1 k-points and 540 eV", "doubts": ["Some of these results are doubtful; see the notes after them."], "whole_molecule": {"held_by": "no bond or hydrogen bond, going by distances", "shortest_distances_Å": {"its H to the face's Hf": 3.26}, "bader_charge_of_the_bound_molecule_e": 0.0, "binding_energy_eV": {"r²SCAN+rVV10": -0.11, "rev-vdW-DF2": -0.09, "optB88-vdW": -0.12, "HSE06-D3(BJ)": -0.13, "ωB97M-V": -0.13, "spread": "0.04 eV (36%)"}, "vibrations": "calculated", "desorption": {"log10_prefactor_per_second_at_400_C": 12.9, "log10_rate_constant_per_second": {"r²SCAN+rVV10": [12.9, 12.9, 12.9], "rev-vdW-DF2": ["at once", 13.1, 13.0], "optB88-vdW": [12.8, 12.9, 12.8], "HSE06-D3(BJ)": [12.7, 12.8, 12.8], "ωB97M-V": [12.7, 12.8, 12.8], "spread": [null, 0.3, 0.2]}}}, "fastest_reaction_by_r²SCAN+rVV10_at_400_C": {"equation": "MoO₂Cl* + H₂ → MoHO₂* + HCl", "sort": "transfer of its hydrogen to the fragment's Cl", "lengths_at_its_top_Å": {"H–H, parting": 0.98, "H–Cl, forming": 1.57, "Mo–H, forming": 1.86}, "barrier_eV": {"r²SCAN+rVV10": 1.25, "rev-vdW-DF2": 1.19, "optB88-vdW": 1.25, "HSE06-D3(BJ)": 1.26, "ωB97M-V": 1.45, "spread": "0.26 eV (21%)"}, "top_eV": {"r²SCAN+rVV10": 1.14, "rev-vdW-DF2": 1.1, "optB88-vdW": 1.13, "HSE06-D3(BJ)": 1.13, "ωB97M-V": 1.32, "spread": "0.22 eV (19%)"}, "reaction_energy_with_the_by_product_in_the_gas_eV": {"r²SCAN+rVV10": 1.45, "rev-vdW-DF2": 1.33, "optB88-vdW": 1.4, "HSE06-D3(BJ)": 1.32, "ωB97M-V": 1.21, "spread": "0.24 eV (17%)"}, "desorption_barrier_of_the_by_product_eV": {"r²SCAN+rVV10": 0.41, "rev-vdW-DF2": 0.37, "optB88-vdW": 0.4, "HSE06-D3(BJ)": 0.39, "ωB97M-V": 0.15, "spread": "0.26 eV (63%)"}, "vibrations": "calculated", "log10_prefactor_per_second_at_400_C": 10.5}, "log10_rate_of_the_fastest_reaction_per_site_per_second": {"r²SCAN+rVV10": [-7.9, -5.2, -3.6], "rev-vdW-DF2": [-7.3, -4.9, -3.4], "optB88-vdW": [-7.6, -5.1, -3.5], "HSE06-D3(BJ)": [-7.6, -5.1, -3.5], "ωB97M-V": [-9.5, -6.6, -4.7], "spread": [2.2, 1.7, 1.3]}, "other_reactions": [{"equation": "MoO₂Cl* + H₂ → MoHOCl(OH)*", "r²SCAN+rVV10": {"top_eV": 1.35, "reaction_energy_eV": 0.51}, "notes_on_the_results": {"doubts": ["At 400 °C its product mostly falls back."]}}], "notes_on_the_results": {"doubts": ["D3's coefficients for Mo switch near these structures, by a step of about 0.09 eV for each such atom, so HSE06-D3(BJ)'s values are less sure."]}}}, "comparison": {"about": "These are calculated steps on ideal slabs, and no forecast of whether or where a film grows, even where the methods agree. A rule that we built on such steps called 22 of 50 published cases of selective deposition rightly (44%), where always saying “no selectivity” gets 25. What follows comes from the same states as the rates above. The precursor's uptake is how often an empty site gains it for at least a second. Where the bound molecule stays that long, every collision is assumed to count, less any that a calculated saddle before that state turns back. Otherwise it's the collisions times the chance of its likeliest reaction that leaves its central atom there. It has a range where a product can fall back or carry that atom off, or where the whole molecule, if it ignored its neighbours, would fill most sites but leaves within a second, as the further step that uses that state up takes a second or no time. Where r²SCAN+rVV10 has a by-product leave within that second, its calculated exit is the further step, and gives no range.", "log10_of_the_precursor's_uptake_on_TiSi₂(001)_over_that_on_HfO₂": {"r²SCAN+rVV10": [0.0, 0.0, 0.0], "rev-vdW-DF2": [0.0, 0.0, 0.1], "optB88-vdW": [0.0, 0.0, 0.0], "spread": [0.0, 0.0, 0.1]}, "at_400_C": "By r²SCAN+rVV10, on TiSi₂(001) the precursor binds by 5.5 eV and stays, and is assumed to be taken up at every collision, which is an upper limit, as any barrier on its way in is left out. On HfO₂ the precursor is taken up by reacting (O–H* + MoO₂Cl₂ → O–MoO₂Cl* + HCl), at very roughly 10^4 s⁻¹. On HfO₂ the top is approximate, so the rate is rough. Its calculated uptake is within tenfold on the two by all 3 methods. It's over 1 s⁻¹ on both by all 3 methods."}}